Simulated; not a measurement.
{"formula": "KNa2BN2", "space_group": "I4/mmm", "property": "band gap under pressure", "method": {"name": "r²SCAN, from cells of slightly less and more volume with the shape and atoms relaxed, at 0 K", "program": "dft", "known_error": "In our tests of r²SCAN on nine mostly stiff crystals without moments, the gap's dE/d ln V was on average 1.0 eV from the measured one and its dE/dP 7 meV per GPa, though a soft crystal's error per GPa can be many times that."}, "notes": ["The remaining notes are on the crystal's structure and ground state.", "The gap in r²SCAN is typically 20 to 30% too narrow, by our tests."], "values": {"gap_slope_with_pressure_meV_per_GPa": 102, "gap_slope_with_log_volume_eV": -4.9, "least_direct_gap_slope_with_log_volume_eV": -5.14, "hydrostatic_bulk_modulus_GPa": 48.2}, "structure": {"cell": {"a": 4.206, "c": 10.272}, "sites": [["K", "2a", 0, 0, 0], ["Na", "4d", 0, 0.5, 0.25], ["B", "2b", 0, 0, 0.5], ["N", "4e", 0, 0, 0.3691]], "relaxed_in": "r²SCAN", "starting_structure": "a calculated one from the Materials Project"}, "ground_state": {"method": "r²SCAN", "program": "dft", "energy_above_hull_meV_per_atom": 0, "band_gap_eV": 2.46, "magnetic_order": "none"}, "notes_on_the_results": {"notes": ["With 2% less and more volume (steps of 0.02 in ln V), and the shape and atoms relaxed, the pressure changes by +1.01 and −0.92 GPa, which is a bulk modulus of 48.2 GPa. Each 1% of volume changes a by 0.37% and c by 0.27%.", "The r²SCAN gap changes by +99 meV when squeezed and by −97 meV when stretched, so dE/d ln V is −4.90 eV and dE/dP is 101.7 meV per GPa.", "The least direct gap changes by +104 meV when squeezed and by −102 meV when stretched, so its dE/d ln V is −5.14 eV and its dE/dP is 106.5 meV per GPa."]}, "run_times": {"this_property": ["r²SCAN relaxation in a fixed cell, 7 runs (6 atoms, 400 k-points): from 6 s (1 step) to 18 s (4 steps) on 4 vCPUs (AMD EPYC), summing to 72 s.", "r²SCAN single point with band energies, 3 runs (6 atoms, 128 k-points, bands at 40 k-points): 6 to 7 s each on 4 vCPUs (AMD EPYC), summing to 20 s.", "Together these used 6.1 vCPU-minutes."]}}